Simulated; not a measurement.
{"formula": "CeO2", "space_group": "Fm-3m", "property": "a dopant's or impurity's charge states, levels and formation energy", "of": {"defect": "Mo on Ce's site"}, "series": ["Guests on Ce's site in CeO2 (Fm-3m)", "Mo on Ce's site in different crystals"], "results": {"r²SCAN": {"method": {"name": "r²SCAN supercell at one k-point, searched from several starting structures in PBEsol, with more supplied afterwards, corrected for its size, and set against HSE06's band edges, with the energies of the states that are stable or nearly so from a larger supercell of 117 atoms", "program": "VASP 6.6.1 for the supercells and the alignment of the band edges, and our DFT code for the host's permittivities, gap in HSE06 and competing phases, with our own scripts for the search, the relaxations and the size correction", "known_error": "As it's run here, against 33 measured levels of 4d and 5d metals on a site (21 in Si or Ge), this method was 0.18 eV off on average, or 14% of the gap (35% at worst), and mostly too high, where guessing mid-gap is 26% off. Any that it didn't find in the gap (5) count as at its edge. That passed our mark. The tests of the method as it's run here weren't blind: the calculation, and our rules for which values count, were refined after results on those cases had been seen, though nothing was fitted to them. Formation energies were checked only for 8 interstitial 3d metals in Si, and were 0.43 eV (16%) from measured ones on average, and mostly too low.", "formation_energies": "They are VASP's, all lowered by 0.11 eV, which is our DFT code's difference from it on single points at a charge of +2, each with its own elements. That is because VASP's PAW files here are lighter."}, "values": {"host_band_gap_in_HSE06_eV": 3.63, "stable_charges": [2, 0], "further_charges_may_be_stable": true, "transition_levels": [{"charges": "+2/0", "above_valence_band_eV": 2.91, "below_conduction_band_eV": 0.72}], "formation_energy_with_fermi_level_at_valence_band_top_eV": {"+2": -4.25, "0": 1.56}, "formation_energy_with_fermi_level_in_mid_gap_eV": -0.63, "growth_for_these_energies": {"favours_the_defect": "most", "chemical_potentials_from_elements_at_0_K_eV": {"Mo": -0.45, "Ce": -5.29}, "in_equilibrium_with": ["solid MoO₂ from the Materials Project"]}, "unpaired_electrons": {"+2": 0, "0": 2}}, "bader_charges": {"method": "Bader's partition of r²SCAN's density in our DFT code, on VASP's structures and spins, in units of e. They are usually much smaller than formal charges.", "by_the_cell's_charge": {"+3": {"guest": 2.83, "atom_that_it_replaces": 2.41, "nearest_neighbours": [{"element": "O", "count": 4, "mean_charge": -1.05, "in_the_perfect_crystal": -1.2}]}, "+2": {"guest": 2.82, "atom_that_it_replaces": 2.41, "nearest_neighbours": [{"element": "O", "count": 4, "mean_charge": -1.08, "in_the_perfect_crystal": -1.2}]}, "0": {"guest": 2.33, "atom_that_it_replaces": 2.41, "nearest_neighbours": [{"element": "O", "count": 8, "mean_charge": -1.18, "in_the_perfect_crystal": -1.2}]}}}, "second_code": {"method": "Our DFT code repeated the stable states in r²SCAN as single points on VASP's structures and spins, with its own PAW files and its own energies of the elements. It then searched each for a lower electronic state, with the spin free and the atoms held. The structures, the band edges, any change in a larger supercell and any hydrogen-like estimate are taken from the first calculation, so those aren't checked.", "levels_above_valence_band": {"(+2/0)": {"VASP_eV": 2.91, "dft_eV": 2.94, "difference_as_percent_of_the_gap": 0.9}}, "formation_energy_from_the_elements_in_mid_gap": {"VASP_eV": 4.31, "dft_eV": 4.21, "difference_as_percent": -2.5}, "search_by_charge": {"+3": "It found no state more than 0.05 eV lower.", "+2": "It found no state more than 0.05 eV lower.", "0": "It found no state more than 0.05 eV lower."}}}, "HSE06": {"method": {"name": "HSE06 supercell at one k-point, with the atoms relaxed from where r²SCAN left them after a search in PBEsol, and also from where the other hybrid did, and from the structures that were supplied afterwards, and corrected for its size, with r²SCAN's changes of energy in a larger supercell of 117 atoms", "program": "Our DFT code, after the semilocal runs in VASP 6.6.1, with our own scripts for the search, the relaxations and the size correction", "known_error": "As it's run here, against 33 measured levels of 4d and 5d metals on a site (21 in Si or Ge), this method was 0.12 eV off on average, or 10% of the gap (32% at worst), and mostly too high, where guessing mid-gap is 26% off. Any that it didn't find in the gap (6) count as at its edge. That passed our mark. The tests of the method as it's run here weren't blind: the calculation, and our rules for which values count, were refined after results on those cases had been seen, though nothing was fitted to them."}, "values": {"host_band_gap_eV": 3.63, "stable_charges": [2, 1, 0], "further_charges_may_be_stable": true, "transition_levels": [{"charges": "+2/+1", "above_valence_band_eV": 3.05, "below_conduction_band_eV": 0.58}, {"charges": "+1/0", "above_valence_band_eV": 3.4, "below_conduction_band_eV": 0.23}], "capture_of_a_carrier": {"charge_before": 1, "captures": "hole", "zero_phonon_line_eV": 3.05, "relaxation_energy_eV": 0.88, "mean_phonon_energy_meV": 63, "huang_rhys_factor": 14.0, "classical_barrier_to_nonradiative_capture_eV": 1.34, "emission_peak_if_radiative_eV": 2.17, "emission_width_at_300_K_eV": 0.61}}}, "DD-RSH-CAM": {"method": {"name": "DD-RSH-CAM supercell at one k-point, with the atoms relaxed from where r²SCAN left them after a search in PBEsol, and also from where the other hybrid did, and from the structures that were supplied afterwards, and corrected for its size, with r²SCAN's changes of energy in a larger supercell of 117 atoms", "program": "Our DFT code, after the semilocal runs in VASP 6.6.1, with our own scripts for the search, the relaxations and the size correction", "known_error": "As it's run here, against 31 measured levels of 4d and 5d metals on a site (21 in Si or Ge), this method was 0.17 eV off on average, or 13% of the gap (32% at worst), and mostly too high, where guessing mid-gap is 25% off. Any that it didn't find in the gap (6) count as at its edge. That passed our mark. It gave no value for 2 more. The tests of the method as it's run here weren't blind: the calculation, and our rules for which values count, were refined after results on those cases had been seen, though nothing was fitted to them."}, "values": {"host_band_gap_eV": 5.13, "stable_charges": [2, 0], "further_charges_may_be_stable": true, "transition_levels": [{"charges": "+2/0", "above_valence_band_eV": 3.46, "below_conduction_band_eV": 1.68}]}}}, "agreement": "The functionals r²SCAN, HSE06 and DD-RSH-CAM agree that this defect can turn positive (a donor level), but not on its charges: in r²SCAN and DD-RSH-CAM it is stable at a charge of +2 and 0; in HSE06 at +2, +1 and 0. A level counts here however deep it is, and needn't dope the crystal. Further charges may be stable in each. The one level that can be compared is (+2/0): r²SCAN and DD-RSH-CAM put it 80% and 67% of the way up their gaps, and differ by 13% of the gap. These results aren't independent: they share the structures that were supplied, the hybrids otherwise start from r²SCAN's structures and spins, or from each other's, and try no other charge, and r²SCAN takes HSE06's band edges.", "formation_energy_from_the_elements_in_mid_gap": {"about": "The guest comes from its element at 0 K, and any atom that it replaces returns to its own, so no compound limits their chemical potentials. The Fermi level is in the middle of HSE06's gap, and each method has its own lowest charge there. The elements have r²SCAN's structures and magnetic orders in each method, but for weak moments and moves worth under 0.05 eV, and any change that r²SCAN found in a larger supercell is added in each. Unless it's noted otherwise, the r²SCAN and rev-vdW-DF2 values are VASP's, shifted by our DFT code's difference from it on single points in r²SCAN. The HSE06 value comes from the same code and supercells as its levels, with no dispersion forces. The rev-vdW-DF2 value comes from single points in VASP on r²SCAN's structures and spins, at each charge within 0.5 eV of the lowest in r²SCAN. HSE06's and rev-vdW-DF2's formation energies haven't been checked against measurements. HSE06's value rests on elemental Ce and Mo, and a hybrid is poorly suited to a metal with partly filled d bands.", "r²SCAN": {"program": "VASP, shifted towards our DFT code", "charge": 2, "energy_eV": 4.21}, "HSE06": {"program": "our DFT code", "charge": 2, "energy_eV": 4.31, "by_charge_with_fermi_level_at_valence_band_top_eV": {"+2": 0.68, "+1": 3.73, "0": 7.13}}, "rev-vdW-DF2": {"program": "VASP, shifted towards our DFT code", "charge": 2, "energy_eV": 4.34}, "agreement": {"on_the_sign": "they agree", "spread_eV": 0.13, "spread_as_percent_of_the_mean_size": 3}}, "explaining_quantities": {"about": "These are for the first supercell, and the charges that came out stable, except those whose energy is only an estimate. Each functional relaxes from the last one's structure, and stops once it's predicted to gain under 8 meV more (16 in r²SCAN, after its first step), so distances may be a few hundredths of an Å off its own minimum, or still the last one's. One k-point can split bonds that should be equal, by as much as 6% for a soft centre in a narrow gap, and so a splitting of that size doesn't show a real distortion. A guest's move off its site may be false too. Orbitals are Kohn–Sham ones at the supercell's one k-point, which misses the band edges, and count from that functional's own valence-band top with no correction for the cell's charge, so they aren't transition levels. The nearest atoms needn't all be bonded.", "host_band_edges_on_r²SCAN's_structure_with_the_mean_potentials_aligned": {"r²SCAN": {"valence_band_top_eV": 0.0, "conduction_band_bottom_eV": 2.16}, "HSE06": {"valence_band_top_eV": -0.56, "conduction_band_bottom_eV": 3.07}}, "host_static_permittivity_in_r²SCAN_principal_values": [28.2, 28.2, 28.2], "r²SCAN": {"moments_and_shares": "within VASP's atomic spheres", "nearest_atoms_of_the_replaced_atom_Å": {"O": [2.35, 2.35, 2.35, 2.35, 2.35, 2.35, 2.35, 2.35]}, "by_charge": {"+3": {"is_settled": false, "nearest_atoms_Å": {"O": [1.81, 1.81, 1.81, 1.81, 2.53, 2.55, 2.62, 2.68]}, "guest_off_its_site_Å": 0.09, "largest_move_of_a_host_atom_Å": 0.6, "the_cell's_moment_μB": 1, "moment_on_the_guest_μB": -0.04, "highest_filled_orbital": {"eV": -0.08, "percent_on_the_guest": 0}, "lowest_empty_orbital": {"eV": 0.53, "percent_on_the_guest": 0}}, "+2": {"nearest_atoms_Å": {"O": [1.8, 1.81, 1.81, 1.81, 2.62, 2.63, 2.65, 2.66]}, "guest_off_its_site_Å": 0.01, "largest_move_of_a_host_atom_Å": 0.55, "the_cell's_moment_μB": 0, "highest_filled_orbital": {"eV": -0.1, "percent_on_the_guest": 0}, "lowest_empty_orbital": {"eV": 2.2, "percent_on_the_guest": 0}}, "0": {"nearest_atoms_Å": {"O": [2.1, 2.18, 2.18, 2.21, 2.22, 2.24, 2.25, 2.4]}, "guest_off_its_site_Å": 0.07, "largest_move_of_a_host_atom_Å": 0.19, "the_cell's_moment_μB": 2, "moment_on_the_guest_μB": 1.66, "highest_filled_orbital": {"eV": 1.52, "percent_on_the_guest": 68}, "lowest_empty_orbital": {"eV": 2.17, "percent_on_the_guest": 0}}}}, "HSE06": {"moments_and_shares": "Hirshfeld's and Voronoi's, in our DFT code", "nearest_atoms_of_the_replaced_atom_Å": {"O": [2.35, 2.35, 2.35, 2.35, 2.35, 2.35, 2.35, 2.35]}, "by_charge": {"+3": {"is_settled": false, "nearest_atoms_Å": {"O": [1.78, 1.78, 1.79, 1.8, 2.58, 2.62, 2.71, 2.73]}, "guest_off_its_site_Å": 0.09, "largest_move_of_a_host_atom_Å": 0.63, "the_cell's_moment_μB": 1, "moment_on_the_guest_μB": -0.01, "highest_filled_orbital": {"eV": -0.09, "percent_on_the_guest": 0}, "lowest_empty_orbital": {"eV": 1.89, "percent_on_the_guest": 0}}, "+2": {"nearest_atoms_Å": {"O": [1.78, 1.79, 1.79, 1.79, 2.7, 2.7, 2.71, 2.72]}, "guest_off_its_site_Å": 0.01, "largest_move_of_a_host_atom_Å": 0.58, "the_cell's_moment_μB": 0, "highest_filled_orbital": {"eV": -0.09, "percent_on_the_guest": 0}, "lowest_empty_orbital": {"eV": 3.77, "percent_on_the_guest": 0}}, "+1": {"nearest_atoms_Å": {"O": [1.78, 1.79, 1.79, 1.79, 2.62, 2.69, 2.75, 2.76]}, "guest_off_its_site_Å": 0.03, "largest_move_of_a_host_atom_Å": 0.6, "the_cell's_moment_μB": 1, "moment_on_the_guest_μB": 0.0, "highest_filled_orbital": {"eV": 2.85, "percent_on_the_guest": 0}, "lowest_empty_orbital": {"eV": 3.77, "percent_on_the_guest": 0}}, "0": {"nearest_atoms_Å": {"O": [2.11, 2.18, 2.2, 2.22, 2.24, 2.25, 2.26, 2.43]}, "guest_off_its_site_Å": 0.09, "largest_move_of_a_host_atom_Å": 0.16, "the_cell's_moment_μB": 2, "moment_on_the_guest_μB": 1.72, "highest_filled_orbital": {"eV": 1.29, "percent_on_the_guest": 63}, "lowest_empty_orbital": {"eV": 3.66, "percent_on_the_guest": 0}}}}, "DD-RSH-CAM": {"moments_and_shares": "Hirshfeld's and Voronoi's, in our DFT code", "nearest_atoms_of_the_replaced_atom_Å": {"O": [2.35, 2.35, 2.35, 2.35, 2.35, 2.35, 2.35, 2.35]}, "by_charge": {"+3": {"is_settled": false, "nearest_atoms_Å": {"O": [1.77, 1.77, 1.78, 1.79, 2.62, 2.67, 2.74, 2.76]}, "guest_off_its_site_Å": 0.07, "largest_move_of_a_host_atom_Å": 0.64, "the_cell's_moment_μB": 1, "moment_on_the_guest_μB": -0.02, "highest_filled_orbital": {"eV": -0.12, "percent_on_the_guest": 0}, "lowest_empty_orbital": {"eV": 2.9, "percent_on_the_guest": 1}}, "+2": {"nearest_atoms_Å": {"O": [1.77, 1.77, 1.77, 1.77, 2.74, 2.75, 2.75, 2.76]}, "guest_off_its_site_Å": 0.0, "largest_move_of_a_host_atom_Å": 0.59, "the_cell's_moment_μB": 0, "highest_filled_orbital": {"eV": -0.14, "percent_on_the_guest": 0}, "lowest_empty_orbital": {"eV": 4.87, "percent_on_the_guest": 47}}, "0": {"nearest_atoms_Å": {"O": [1.98, 2.0, 2.01, 2.03, 2.47, 2.55, 2.56, 2.84]}, "guest_off_its_site_Å": 0.09, "largest_move_of_a_host_atom_Å": 0.4, "the_cell's_moment_μB": 2, "moment_on_the_guest_μB": 1.64, "highest_filled_orbital": {"eV": 1.99, "percent_on_the_guest": 58}, "lowest_empty_orbital": {"eV": 5.18, "percent_on_the_guest": 1}}}}}, "structure": {"host": {"relaxed_in": "r²SCAN", "relaxed_by": "our DFT code", "cell": {"a": 5.438}, "sites": [["Ce", "4a", 0, 0, 0], ["O", "8c", 0.25, 0.25, 0.25]], "starting_structure": "a measured one from the Crystallography Open Database"}, "defect_in_r²SCAN": {"supercell_vectors_Å": [[-2.719, 5.438, 8.156], [8.156, 5.438, 2.719], [-8.156, 5.438, -2.719]], "the_16_nearest_atoms_from_the_guest_by_charge_Å": {"+3, not settled": [["O", -0.95, -1.1, 1.08], ["O", 1.09, 0.94, 1.1], ["O", 1.08, -1.11, -0.94], ["O", -1.07, 1.0, -1.06], ["O", 1.48, 1.44, -1.46], ["O", -1.45, 1.46, 1.52], ["O", -1.48, -1.6, -1.46], ["O", 1.54, -1.61, 1.49], ["Ce", -2.7, 2.67, 0.1], ["Ce", 2.74, 2.67, -0.05], ["Ce", 0.07, 2.7, -2.74], ["Ce", -2.71, -0.16, -2.73], ["Ce", 2.77, -0.01, -2.69], ["Ce", -2.72, 0.0, 2.76], ["Ce", -0.04, 2.7, 2.8], ["Ce", -0.06, -2.83, -2.69]], "+2": [["O", -1.04, -1.04, 1.05], ["O", 1.04, -1.04, -1.05], ["O", -1.06, 1.02, -1.05], ["O", 1.06, 1.02, 1.05], ["O", 1.49, 1.53, -1.52], ["O", -1.49, 1.54, 1.52], ["O", 1.53, -1.56, 1.49], ["O", -1.54, -1.57, -1.51], ["Ce", -2.71, 2.73, 0.08], ["Ce", 2.71, 2.73, -0.08], ["Ce", 0.08, -2.74, 2.71], ["Ce", -0.08, -2.75, -2.71], ["Ce", 2.73, -0.09, 2.74], ["Ce", -2.74, 0.07, 2.72], ["Ce", 2.74, 0.06, -2.73], ["Ce", -2.73, -0.09, -2.75]], "0": [["O", -1.21, 1.21, 1.23], ["O", 1.29, 1.2, -1.28], ["O", -1.21, -1.3, -1.27], ["O", -1.26, 1.26, -1.3], ["O", 1.31, -1.31, 1.23], ["O", 1.34, 1.27, 1.28], ["O", -1.26, -1.34, 1.29], ["O", 1.38, -1.4, -1.37], ["Ce", -2.66, 2.66, -0.03], ["Ce", 0.06, 2.65, 2.68], ["Ce", -2.65, -0.06, 2.69], ["Ce", 0.04, 2.64, -2.71], ["Ce", -2.66, -0.04, -2.71], ["Ce", -2.65, -2.73, -0.01], ["Ce", 2.74, 2.64, -0.02], ["Ce", 0.05, -2.73, 2.67]]}}}, "notes": {"on all the methods": ["Charges from +3 to 0 were calculated, in a supercell of 60 atoms whose images lie 10.2 Å apart. There, at one mean-value k-point, away from Γ, VASP relaxed 67 defect structures with PBEsol, and then, with r²SCAN, the best at each charge that the defect held. A relaxation stops, often at its first step in the second functional, once it is predicted to gain under 4 meV more in the first or 8 meV in the second (16 after its first step), and that gain is counted. One that runs out of steps may have up to 50 meV left. The size correction (after Kumagai and Oba) uses a static permittivity of 28. Of the structures in PBEsol, 48 began from random distortions, at charges of +3, +2, +1 and 0, and 17 of these came to no usable end. Where PBEsol left other forms near the best there, the lowest few were relaxed in r²SCAN too. Last, six in PBEsol began from the best structure of a nearby charge. That stage found no clearly lower state that is counted. Since the first supercell's size can decide between close structures, one more of them, at a charge of +3, was relaxed in r²SCAN in a larger one too. No clearly lower state came of that. After all that, one more structure was supplied, since other runs of ours suggested a lower state or a further stable charge. At 0 there was one that we had relaxed from HSE06's structure in a first pass. That one was relaxed in r²SCAN in the first supercell and, if it was sound there, in the larger one, which decides. That lowered r²SCAN's own state by 0.15 eV at 0. No such find was supplied at other charges, whose changes in the larger supercell stay as they were.", "Only the nearest neighbours are listed, so longer bonds may be left out.", "Every value leaves out spin–orbit coupling, which in r²SCAN narrows the host's gap by 0.07 eV (3%).", "The host was relaxed with its symmetry kept. On a coarser k-mesh that both codes took, VASP's gap with the supercell's PAW files differs from our DFT code's in HSE06 by −0.149 eV (−4.1%), and in DD-RSH-CAM by −0.248 eV (−4.8%). The conduction-band bottom is set by our DFT code's gap, so depths below it from VASP's cells would change by as much against VASP's own.", "DD-RSH-CAM's share of exact exchange comes from the electronic permittivity in r²SCAN, and wasn't made self-consistent. Fitted to the screening in the random-phase approximation on r²SCAN's bands, its inverse range is 1.46 Å⁻¹.", "The search can still miss a lower structure. In 91 settled defects of a random sample, twelve further random starting structures at each charge that they held lowered the least energy at some Fermi level by over 0.1 eV in 11, in r²SCAN's first supercell. The median of those falls was 0.4 eV (17% of the gap), and the largest 1.9 eV. Counting unstable charges too, 27 of 424 states fell by over 0.1 eV. This record's values include no such further random structures.", "To scale any error here, 0.1 eV is 2.8% of this crystal's gap in HSE06. The tests and other runs of ours that the methods' notes cite mostly used earlier builds of the programs."], "on r²SCAN": ["Aligned by the mean electrostatic potential, HSE06's valence-band top lies 0.56 eV below r²SCAN's, and its conduction-band bottom 0.91 eV above r²SCAN's, whose gap is 2.16 eV with the supercell's settings. Unless it is said below, a deep level stays put while those edges move, so its depth changes by that edge's shift.", "With r²SCAN, VASP also relaxed the states that are stable or nearly so in a larger supercell, of 117 atoms whose images lie 12.8 Å apart, and corrected them likewise. That changed their energies by +0.25 eV at +3, +0.13 eV at +2, +0.02 eV at +1, +0.13 eV at +1 with the electron trapped and −0.02 eV at 0. The results include those changes, while the structures are the first cell's. Any other charge takes the change of the nearest one that was repeated without a trapped carrier. Counting from the valence-band top, the first cell alone gave (+3/+2) at 0.47 eV; (+2/0) at 2.98 eV. Not all of that is settled. A still larger cell might move (+3/+2) and the formation energy by up to as much again, either way.", "The level (+2/0) takes more than one electron at once (negative U), and there the charge +1 lies 0.24 eV higher with its electron self-trapped (and its self-interaction taken out).", "At a charge of +2, it has 4 O at 1.81 Å, where Ce had 8 O at 2.35 Å (of which 4 O are now 2.62 to 2.66 Å away). At a charge of +3, with one unpaired electron and 48% of the atoms' spin on one O, it has 6 O at 1.81 to 2.55 Å, where Ce had 8 O at 2.35 Å (of which 2 O are now 2.62 to 2.68 Å away). At a charge of 0, with two unpaired electrons and 82% of the atoms' spin on one Mo, it has 8 O at 2.10 to 2.40 Å, where Ce had 8 O at 2.35 Å.", "The following capture's numbers are only for information, and aren't settled, since one of its two states is never stable. At a charge of +1 the defect can capture a hole from the valence-band top, which frees 3.15 eV. The atoms then move, by 1.0 amu^½ Å in mass-weighted distance, and give 0.56 eV to phonons, so the emission peaks at 2.58 eV. That relaxation includes its change of +0.07 eV from the first supercell to the larger one in r²SCAN. Of the first supercell's 0.49 eV, 0.20 eV is the correction for the cell's size, mostly for the ions' polarisation beyond it. The motion and its forces are only those within the cell. By the forces that set off that motion, the phonons' mean energy is 63 meV, and so the Huang–Rhys factor is 8.9. That makes the band 0.44 eV wide at half its height in the cold, and 0.48 eV at 300 K. The two states' parabolas cross 3.0 eV up, which is the classical barrier to capture without light. Any error in HSE06's gap passes into these energies. This capture is at the level (+2/+1), 3.15 eV above the valence-band top and 0.48 eV below the conduction-band bottom. That isn't among the levels above, since the state at a charge of +1 misses being stable by 0.24 eV where it comes nearest. In that state the electron traps itself. 93% of its orbital is on one Ce. The Ce's 8 bonds to O, of 2.25 to 2.70 Å, lengthen by between 0.00 and 0.09 Å.", "Where Mo has a partly filled d or f shell, its levels are less sure, since r²SCAN misplaces such a shell. Much of the conduction-band bottom lies on Ce, whose 4f levels r²SCAN misplaces, so the defect's levels are less sure than usual. No run was made at a negative charge, since the search stops where PBEsol shows no level of the defect's own for more electrons, so such a state isn't ruled out.", "At a charge of +3 the last hole lies on the host, is repelled by the defect, and is bound by less than the valence-band top moves from r²SCAN to HSE06, so that charge isn't counted. Whether a charge more positive than +2 is stable isn't known, since that turns on an energy that this method can't give.", "These numbers aren't settled, and are only for information. With the Fermi level at the valence-band top, the formation energy came out at −4.61 eV at a charge of +3. Counted from the valence-band top, the runs put the level (+3/+2) at 0.35 eV.", "With the Fermi level at the valence-band top, the formation energy is −1.11 eV at a charge of +1. By these runs that charge is never stable.", "O₂ is taken as no richer than at 1000 K and 1 bar, and all else is at 0 K. With the Fermi level less than 2.13 eV above the valence-band top its energy is below zero, so it would form until it had pushed the Fermi level back.", "HSE06 often makes so wide a gap too narrow, by a few tenths of an eV or, in the widest, by over 2 eV, so levels may lie further from one edge or both than is given, and one just inside the true gap may be missed. The edges' error also passes into the formation energies of charged states, and of those with a shallow or localised carrier.", "The chemical potentials rest on energies at 0 K in r²SCAN, by our DFT code, of the elements, the host and any competing phases, each relaxed within its symmetry and searched for lower magnetic states in small cells. Those phases were picked from lists of known and predicted crystals by earlier calculations and learned potentials' estimates, so one may have been missed. Unmeasured cells that seem to be only the host with a little of the guest weren't counted.", "The formation energy depends only on the difference between the two chemical potentials, and other pairs may give the same."], "on HSE06": ["Our DFT code then relaxed the perfect cell and seven of the defect's structures in HSE06, on the same lattice. The perfect cell's atoms hardly moved. The valence-band top is the perfect cell's highest level, moved by HSE06's step from its k-point to the true top, and the gap of 3.6 eV is HSE06's by our DFT code.", "A charge of +3 isn't counted, since in r²SCAN the last carrier at +3 lies on the host, and is repelled by the defect.", "At each structure's end our DFT code searched for a lower electronic state, with the net spin free. The atoms were held in that search, so it can miss a state that is lower only once they have moved. For the states that count it found none more than 0.03 eV lower.", "At a charge of 0 the defect was also relaxed from the structure and spin that it has in DD-RSH-CAM, which gave no clearly lower state that it holds tightly. Last, this hybrid relaxed the defect straight from each supplied structure. At 0 that gave no clearly lower state that is counted.", "With r²SCAN, VASP also relaxed the states that are stable or nearly so in a larger supercell, of 117 atoms whose images lie 12.8 Å apart, and corrected them likewise. That changed their energies by +0.25 eV at +3, +0.13 eV at +2, +0.13 eV at +1 and −0.02 eV at 0. HSE06 wasn't run in that cell, and its energies at those charges are given the same changes. A still larger cell might move a level by up to as much again, either way. Any other charge takes the change of the nearest one that was repeated without a trapped carrier. Where its own electron is spread and not trapped, that state takes the change of the one without it.", "As the Fermi level rises through the gap, the defect's charge seems to go from +3 to +2, then +1, then 0. (+3/+2) isn't settled, and came out 0.34 eV above the valence-band top and 3.29 eV below the conduction-band bottom. (+2/+1) lies 3.05 eV above the valence-band top and 0.58 eV below the conduction-band bottom. (+1/0) lies 3.40 eV above the valence-band top and 0.23 eV below the conduction-band bottom. No negative state was found to be stable in the gap.", "Counting from the valence-band top, the study from r²SCAN's energies, in the same gap, has (+3/+2) at 0.35 eV; (+2/0) at 2.91 eV. Not all of that study's levels are settled.", "At a charge of +2, it has 4 O at 1.79 Å, where Ce had 8 O at 2.35 Å (of which 4 O are now 2.71 Å away). At a charge of +3, with one unpaired electron and 70% of the atoms' spin on one O, it has 4 O at 1.79 Å, where Ce had 8 O at 2.35 Å (of which 4 O are now 2.58 to 2.73 Å away). At a charge of +1, with one unpaired electron and 94% of the atoms' spin on one Ce, it has 4 O at 1.79 Å, where Ce had 8 O at 2.35 Å (of which 4 O are now 2.62 to 2.76 Å away). At a charge of 0, with two unpaired electrons and 85% of the atoms' spin on one Mo, it has 8 O at 2.11 to 2.43 Å, where Ce had 8 O at 2.35 Å.", "The defect's own relaxation in HSE06 gained 0.14 eV at +3, 0.14 eV at +2, 0.17 eV at +1 and 0.59 eV at 0.", "At a charge of +1 the defect can capture a hole from the valence-band top, which frees 3.05 eV. The atoms then move, by 1.6 amu^½ Å in mass-weighted distance, and give 0.88 eV to phonons, so the emission peaks at 2.17 eV. Of that relaxation, 0.24 eV is the correction for the cell's size, mostly for the ions' polarisation beyond it. The motion and its forces are only those within the cell. By the forces that set off that motion, the phonons' mean energy is 63 meV, and so the Huang–Rhys factor is 14. That makes the band 0.56 eV wide at half its height in the cold, and 0.61 eV at 300 K. The two states' parabolas cross 1.3 eV up, which is the classical barrier to capture without light. Any error in HSE06's gap passes into these energies. Stiff modes rule the phonons' mean energy, so the Huang–Rhys factor is a lower bound. This isn't the light of a transition within Mo's own d or f shells, which wasn't calculated. This hybrid's light, as it's calculated here, wasn't checked against measurement.", "Where Mo has a partly filled d or f shell, its levels are less sure, since its starting structures and spins come mostly from semilocal functionals, and a hybrid too can misplace such a shell. Much of the conduction-band bottom lies on Ce, whose 4f levels r²SCAN misplaces, so the defect's levels are less sure than usual. No run was made at a negative charge, since the search stops where PBEsol shows no level of the defect's own for more electrons, so such a state isn't ruled out.", "HSE06 often makes so wide a gap too narrow, by a few tenths of an eV or, in the widest, by over 2 eV, so levels may lie further from one edge or both than is given, and one just inside the true gap may be missed.", "The search can miss holes that are trapped on separate anions, and the hybrid was given a further start for them only where its notes say so, on one choice of atoms. So a state with several holes may lie lower than any here, by some tenths of an eV or more, which would move or add levels on the valence band's side."], "on DD-RSH-CAM": ["Our DFT code then relaxed the perfect cell and seven of the defect's structures in DD-RSH-CAM, on the same lattice. The perfect cell's atoms hardly moved. The valence-band top is the perfect cell's highest level, moved by DD-RSH-CAM's step from its k-point to the true top, and the gap of 5.1 eV is DD-RSH-CAM's by our DFT code. DD-RSH-CAM's share of exact exchange falls from 100% at short range to 15% at long range, which is the inverse of the crystal's electronic permittivity, and is half way between at 0.3 Å. Where a band edge is made of f levels, DD-RSH-CAM's gap can be far too wide. In our tests of CeO₂ and ThO₂, whose f shells are empty, it is 5.0 and 7.3 eV, where HSE06 gives 3.6 and 6.1.", "A charge of +3 isn't counted, since in r²SCAN the last carrier at +3 lies on the host, and is repelled by the defect.", "At each structure's end our DFT code searched for a lower electronic state, with the net spin free. The atoms were held in that search, so it can miss a state that is lower only once they have moved. For the states that count it found none more than 0.03 eV lower.", "At a charge of 0 the defect was also relaxed from the structure and spin that it has in HSE06, which gave the state that counts, whose gain on relaxing is from there. Last, this hybrid relaxed the defect straight from each supplied structure. At 0 that gave no clearly lower state that is counted.", "With r²SCAN, VASP also relaxed the states that are stable or nearly so in a larger supercell, of 117 atoms whose images lie 12.8 Å apart, and corrected them likewise. That changed their energies by +0.25 eV at +3, +0.13 eV at +2, +0.13 eV at +1 and −0.02 eV at 0. DD-RSH-CAM wasn't run in that cell, and its energies at those charges are given the same changes. A still larger cell might move a level by up to as much again, either way. Any other charge takes the change of the nearest one that was repeated without a trapped carrier. Where its own electron is spread and not trapped, that state takes the change of the one without it.", "As the Fermi level rises through the gap, the defect's charge seems to go from +3 to +2, then 0. (+3/+2) isn't settled, and came out 0.85 eV above the valence-band top and 4.29 eV below the conduction-band bottom. (+2/0) lies 3.46 eV above the valence-band top and 1.68 eV below the conduction-band bottom. It takes more than one electron at once, but there the charge +1 lies 0.04 eV higher, so near that a negative U isn't shown. No negative state was found to be stable in the gap.", "Counting from the valence-band top, the study from r²SCAN's energies, in HSE06's gap of 3.6 eV, has (+3/+2) at 0.35 eV; (+2/0) at 2.91 eV. That puts (+3/+2) 3.28 eV and (+2/0) 0.72 eV below HSE06's conduction-band bottom. Not all of that study's levels are settled.", "At a charge of +2, it has 4 O at 1.77 Å, where Ce had 8 O at 2.35 Å (of which 4 O are now 2.75 Å away). At a charge of +3, with one unpaired electron and 76% of the atoms' spin on one O, it has 4 O at 1.78 Å, where Ce had 8 O at 2.35 Å (of which 4 O are now 2.62 to 2.76 Å away). At a charge of 0, with two unpaired electrons and 82% of the atoms' spin on one Mo, it has 6 O at 1.98 to 2.55 Å, where Ce had 8 O at 2.35 Å (of which 2 O are now 2.56 to 2.84 Å away).", "The defect's own relaxation in DD-RSH-CAM gained 0.38 eV at +3, 0.38 eV at +2, 0.45 eV at +1 and 0.36 eV at 0.", "The following capture's numbers are only for information, and aren't settled, since one of its two states isn't counted as stable. At a charge of 0 the defect can capture a hole from the valence-band top, which frees 3.42 eV. The atoms then move, by 5.3 amu^½ Å in mass-weighted distance, and give 1.41 eV to phonons, so the emission peaks at 2.02 eV. Of that relaxation, 0.31 eV is the correction for the cell's size, mostly for the ions' polarisation beyond it. The motion and its forces are only those within the cell. By the forces that set off that motion, the phonons' mean energy is 58 meV, and so the Huang–Rhys factor is 24. That makes the band 0.67 eV wide at half its height in the cold, and 0.75 eV at 300 K. The two states' parabolas cross 0.72 eV up, which is the classical barrier to capture without light. Any error in DD-RSH-CAM's gap passes into these energies. This capture is at the level (+1/0), 3.42 eV above the valence-band top and 1.71 eV below the conduction-band bottom. That isn't among the levels above, since the state at a charge of +1 misses being stable by 0.04 eV where it comes nearest. In that state, with one unpaired electron and 98% of the atoms' spin on one Ce, it has 4 O at 1.77 Å, where Ce had 8 O at 2.35 Å (of which 4 O are now 2.64 to 2.78 Å away).", "Where Mo has a partly filled d or f shell, its levels are less sure, since its starting structures and spins come mostly from semilocal functionals, and a hybrid too can misplace such a shell. Much of the conduction-band bottom lies on Ce, whose 4f levels r²SCAN misplaces, so the defect's levels are less sure than usual. No run was made at a negative charge, since the search stops where PBEsol shows no level of the defect's own for more electrons, so such a state isn't ruled out.", "The search can miss holes that are trapped on separate anions, and the hybrid was given a further start for them only where its notes say so, on one choice of atoms. So a state with several holes may lie lower than any here, by some tenths of an eV or more, which would move or add levels on the valence band's side."]}, "run_times": ["HSE06 single point, with a search for lower states, in our DFT code, 2 runs (60 atoms): 154 to 368 s each on 8 vCPUs (AMD EPYC).", "HSE06 relaxation, with a search for lower states, in our DFT code, 9 runs (60 atoms): 157 to 7,938 s each on 8 vCPUs (AMD EPYC, Intel Xeon).", "HSE06 band edges of the host in our DFT code (3 atoms): 9 s on 16 vCPUs (AMD EPYC).", "DD-RSH-CAM single point, with a search for lower states, in our DFT code, 2 runs (60 atoms): 804 to 2,275 s each on 8 vCPUs (AMD EPYC, Intel Xeon).", "DD-RSH-CAM relaxation, with a search for lower states, in our DFT code, 11 runs (60 atoms): 226 to 25,324 s each on 8 vCPUs (AMD EPYC, Intel Xeon).", "DD-RSH-CAM band edges of the host in our DFT code (3 atoms): 10 s on 16 vCPUs (AMD EPYC).", "HSE06 single point of a reference in our DFT code, 2 runs (1 atoms): 21 to 25 s each on 8 vCPUs (AMD EPYC).", "r²SCAN single point, with a search for lower states, in our DFT code, 4 runs (60 atoms): 41 to 88 s each on 8 vCPUs (AMD EPYC, Intel Xeon).", "r²SCAN single point of a reference in our DFT code, 2 runs (1 atoms): 3 to 4 s each on 8 vCPUs (AMD EPYC).", "G₀W₀ of the host in our DFT code (3 atoms): 9 s on 16 vCPUs (AMD EPYC).", "G₀W₀ of a doped supercell in our DFT code (60 atoms): 110 s on 16 vCPUs (AMD EPYC)."]}